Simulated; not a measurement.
{"step": "CH2CHCHCH* + O* → CH2CHCCH* + OH*", "face": "Ir(100)", "about": "Part of a network of reactions for the thermal atomic layer deposition of Ir on itself. The slab was cut from the crystal at rev-vdW-DF2's lattice (a = 3.859 Å), and is 7.7 Å thick, with its lowest 60% of atoms held. In rev-vdW-DF2 its surface energy is 22% above that of the lowest face that was tried, (111). In rev-vdW-DF2's tests of this slab with Cl, CO and an adatom, a finer k-mesh than the energies' moved an energy of adsorption by up to 0.009 eV (0.5%), a wider cell (where the site was the same) by 0.02 eV (0.9%), and more held layers by 0.06 eV (3.3%), where the percentages are of those energies' mean size. This face is as it was cut. A real clean Ir(100) takes on a denser, nearly hexagonal top layer, which many adsorbates undo, and which wasn't calculated.", "method": "Plane-wave PAW DFT in our DFT code. rev-vdW-DF2 made the structures and vibrations, from starts that learned potentials proposed, and r²SCAN+rVV10, optB88-vdW and RPBE are single points on those structures. optB88-vdW is close kin to rev-vdW-DF2, so their agreement shows little, and RPBE has no dispersion, so it binds large fragments too weakly. A star marks what is adsorbed. Each fragment is alone in its cell on a clean face, where a film that grows is crowded and rough. Energies are electronic, with no zero-point energy unless they say so. The slab is Ir80, with its lowest 48 atoms held, in a cell of 1.19 nm² by 22.5 Å, with a dipole correction. Its k-mesh is 2×2 shifted for structures and 3×3 shifted for energies, which are extrapolated from a Gaussian smearing of 0.2 eV. Each energy had a search for lower electronic states. rev-vdW-DF2's also tested for a magnet, and the other methods have spin only where it found one. Wavenumbers are with the slab held still, so by the reduced mass the stretch of a bond to one of its atoms is too low, by up to about half where that atom is much the lighter. Reactants and products are each at their lowest found, and apart, from runs that aren't among those timed here. Atoms count as bonded within 1.22 times the sum of their covalent radii plus 0.1 Å, and hollows of different stacking aren't told apart.", "search": "The learned potential PET-MAD began 18 scans and 40 guesses with the bonds half made, and refined the lowest, which it also tried at 24 other places. Another learned potential climbed from 32 copies of the lowest tops. DFT tried 2 of the lowest paths, and a lower one may exist. Moves between sites and conformers are taken to be faster than the step. One calculator jumped between all these structures, which is the likely cause of any warning on its trajectory's energy.", "known_errors": ["Against 15 barriers of small molecules on Ru, Rh, Ir and NiAl, derived from measurements (three are those of functionals that match molecular beams, one of them RPBE), the mean absolute error was 0.41 eV (46% of the mean size) in rev-vdW-DF2, 0.50 (55%) in r²SCAN+rVV10, 0.35 (39%) in optB88-vdW and 0.16 (18%) in RPBE. On average rev-vdW-DF2 put the 7 from the gas 0.56 eV (77%) too low, the 5 splittings on the surface 0.29 eV (31%) too low and the 3 recombinations 0.28 eV (22%) too high. In rev-vdW-DF2, 29 differences between them of over 0.2 eV (0.87 on average) were 58% off, and 86% had the right sign. So rev-vdW-DF2 missed our pass mark (0.2 eV and 25%, with differences under 50% off and 85% right in sign). RPBE met it. Trends between faces are barely tested. No measured case had a halogen, a precursor or a large ligand, or was on Mo or a silicide.", "A random 162 steps were searched again on PET-MAD alone, about three times as hard and from another seed. In rev-vdW-DF2 its top was over 0.1 eV lower (about 14% of a typical barrier) in 24, and that much higher in 11. Only 10 of the lower ones were converged saddles that lead to the products, and those were at most 0.5 eV lower.", "As a test of the program alone, VASP made r²SCAN+rVV10 single points on the same structures for 1099 steps of smaller fragments without spin. Its barriers differed from our DFT code's by a mean 0.004 eV (0.6% of their mean size), and by at most 0.03."], "outcome": "The top is a saddle that was converged on DFT's forces, with a negative curvature along its mode. DFT relaxations from its two sides gave the structures before and after it. Those could stop at 0.05 eV/Å, so either may be a shelf and no true minimum.", "top_above_the_reactants_eV": {"rev-vdW-DF2": 1.31, "r²SCAN+rVV10": 1.36, "optB88-vdW": 1.39, "RPBE": 1.4, "range": "0.09 eV, 7% of their mean size (0.08 eV without RPBE)"}, "reaction_energy_eV": {"rev-vdW-DF2": -0.36, "r²SCAN+rVV10": -0.44, "optB88-vdW": -0.29, "RPBE": -0.33, "range": "0.15 eV, 42% of their mean size (0.15 eV without RPBE)", "signs": "agree"}, "rates": {"about": "By transition-state theory, at kT/h over the highest in free energy of the top and the two sides, with no tunnelling, diffusion or count of equivalent paths. Where two fragments meet, a constant is per site, and is to be multiplied by both coverages. The adsorbate's atoms vibrate harmonically on a rigid slab, with imaginary modes and those under 50 cm⁻¹ raised to that, which understates the entropy of what is loosely bound.", "°C": [200, 300, 400], "forward": {"rev-vdW-DF2_zero_point_change_to_the_top_eV": -0.18, "rev-vdW-DF2_prefactor_over_the_top_at_300_°C_per_s": "6.9e+12", "log10_rate_constant_per_s": {"rev-vdW-DF2": [0.7, 2.9, 4.4], "r²SCAN+rVV10": [0.2, 2.5, 4.1], "optB88-vdW": [-0.2, 2.2, 3.8], "RPBE": [-0.3, 2.1, 3.7], "range": [1.0, 0.8, 0.7], "range_without_RPBE": [0.9, 0.7, 0.6]}}, "backward": {"rev-vdW-DF2_zero_point_change_to_the_top_eV": -0.15, "rev-vdW-DF2_prefactor_over_the_top_at_300_°C_per_s": "6.2e+12", "log10_rate_constant_per_s": {"rev-vdW-DF2": [-3.4, -0.6, 1.4], "r²SCAN+rVV10": [-4.8, -1.7, 0.5], "optB88-vdW": [-3.5, -0.6, 1.4], "RPBE": [-4.1, -1.1, 1.0], "range": [1.4, 1.1, 0.9], "range_without_RPBE": [1.4, 1.1, 0.9]}}}, "in_rev-vdW-DF2": {"apart": {"CH2CHCHCH*": "C to 2 Ir; C to 1 Ir (×3)", "O*": "O to 2 Ir", "CH2CHCCH*": "C to 2 Ir (×2); C to 1 Ir (×2)", "OH*": "O to 2 Ir"}, "along_the_path": {"before": {"eV_against_the_top_on_the_structures_mesh": -1.34, "parting_C3–H4_Å": 1.1, "forming_H4–O10_Å": 2.95, "bonded": "C to 2 Ir; C to 1 Ir (×3); O to 2 Ir"}, "top": {"eV_against_the_top_on_the_structures_mesh": 0.0, "parting_C3–H4_Å": 1.47, "forming_H4–O10_Å": 1.24, "bonded": "C to 2 Ir (×2); C to 1 Ir (×2); O to 2 Ir"}, "after": {"eV_against_the_top_on_the_structures_mesh": -0.63, "parting_C3–H4_Å": 2.48, "forming_H4–O10_Å": 0.98, "bonded": "C to 2 Ir (×2); C to 1 Ir (×2); O to 2 Ir"}}, "at_the_top": {"bonds_to_the_slab_Å": {"C1–Ir(s)": [2.04, 2.12], "C3–Ir(s)": [2.25, 2.35], "C5–Ir(s)": [2.14], "C7–Ir(s)": [2.15], "O10–Ir(s)": [2.04, 2.05]}, "own_bonds_Å": {"C1–C3": 1.46, "C3–C5": 1.45, "C5–C7": 1.49, "H4–O10": 1.24}, "bader_charge_e": -0.95, "bader_charges_e": {"C1": -0.26, "C3": -0.32, "C5": -0.07, "C7": -0.11, "O10": -0.86}, "work_function_eV": {"clean": 5.81, "with_it": 5.28}, "d_band_centre_of_the_bonded_atoms_when_clean_eV": -2.02, "largest_move_of_a_slab_atom_Å": 0.12, "wavenumbers_cm-1": "1549i 149 174 253 274 349 387 410 447 480 525 592 608 704 752 806 870 982 1010 1020 1059 1176 1207 1275 1347 1384 2962 2999 3007 3033", "structure_Å": "C1 0.00 0.00 1.62; H2 -0.11 -0.72 2.44; C3 0.94 1.10 1.78; H4 2.41 1.06 1.85; C5 0.51 2.46 2.06; H6 1.20 3.11 2.62; C7 -0.95 2.75 2.12; H8 -1.16 3.75 2.51; H9 -1.55 1.99 2.64; O10 3.60 1.19 1.54; Ir(s) -1.47 -0.14 0.11; Ir(s) 1.24 -0.26 0.02; Ir(s) 1.16 2.64 0.03; Ir(s) -1.53 2.63 0.06; Ir(s) 3.96 -0.21 0.08; Ir(s) 3.92 2.60 0.11"}}, "run_times": ["a search for a fragment's poses with the learned potential PET-MAD (89 atoms): 538 s on 16 vCPUs (Intel Xeon).", "a search for a step's saddles with the learned potential PET-MAD (90 atoms): 2,243 s on 16 vCPUs (Intel Xeon).", "rev-vdW-DF2 search for a saddle and its ends in our DFT code, with the learned potential PET-MAD choosing the steps (90 atoms): 809 s on 16 vCPUs (AMD EPYC).", "rev-vdW-DF2 relaxation of a slab in our DFT code (80 atoms): 58 s on 16 vCPUs (Intel Xeon).", "rev-vdW-DF2 single point on a slab in our DFT code, with a search for lower electronic states, 3 runs (80 to 90 atoms): 42 to 835 s each on 16 vCPUs (AMD EPYC, Intel Xeon).", "r²SCAN+rVV10 single point on a slab in our DFT code, with a search for lower electronic states, 2 runs (80 to 90 atoms): 171 to 184 s each on 16 vCPUs (AMD EPYC).", "optB88-vdW single point on a slab in our DFT code, with a search for lower electronic states, 2 runs (80 to 90 atoms): 99 to 151 s each on 16 vCPUs (Intel Xeon).", "RPBE single point on a slab in our DFT code, with a search for lower electronic states, 2 runs (80 to 90 atoms): 84 to 136 s each on 16 vCPUs (Intel Xeon).", "searches for saddles and their ends with a learned potential, and not DFT (90 atoms): 16 s on one shared H100.", "rev-vdW-DF2 force constants of an adsorbate by finite differences in our DFT code, 2 runs (90 atoms): 618 to 1,106 s each on 16 vCPUs (AMD EPYC, Intel Xeon)."]}